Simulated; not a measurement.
{"formula": "BaAg2In", "space_group": "R-3m", "property": "electric field gradients and quadrupole couplings", "method": {"name": "r²SCAN", "program": "dft", "known_error": "In our tests on 74 crystals, none a known magnet or with a U, 83 quadrupole couplings lay typically 10% from the measured ones, but small ones can be far off, and in four salts with nearly degenerate d orbitals Fe's Mössbauer splittings were mostly 1.6 to 3 times too large."}, "notes": ["The gradients are for atoms at rest. Vzz is the tensor's principal value of largest size. A coupling is the size of eQVzz/h, for the isotope's tabulated quadrupole moment Q (Stone, IAEA, INDC(NDS)-0833, 2021).", "Spin–orbit coupling is left out, which can move the gradients at and beside In. In our tests it moved some heavy elements' by next to nothing, and Bi's in Bi₂Se₃ by over half.", "The gradients are those of the magnetic state, whose order, uneven filling of the orbitals or slight distortion can give a site a gradient or an asymmetry that the structure's symmetry forbids. Where it makes a site's atoms differ, the largest is given. An NQR line leaves out the hyperfine field of that order, which would split it."], "caution": "Some of these results are doubtful; see the notes after them.", "structure": {"cell": {"a": 4.842, "c": 17.089}, "sites": [["Ba", "3a", 0, 0, 0], ["Ag", "6c", 0, 0, 0.1962], ["In", "3b", 0, 0, 0.5]], "relaxed_in": "r²SCAN", "starting_structure": "a calculated one from the Alexandria database"}, "values": {"sites": {"Ba": {"Vzz_1e21_V_per_m2": -7.17, "asymmetry": 0.0, "isotope": "137Ba", "quadrupole_coupling_size_MHz": 40.9, "highest_NQR_line_MHz": 20.5}, "Ag": {"Vzz_1e21_V_per_m2": 12.3, "asymmetry": 0.0}, "In": {"Vzz_1e21_V_per_m2": 7.93, "asymmetry": 0.0, "Vzz_axis": "along c", "isotope": "115In", "quadrupole_coupling_size_MHz": 148, "highest_NQR_line_MHz": 24.7}}}, "ground_state": {"method": "r²SCAN", "program": "dft", "energy_above_hull_meV_per_atom": 46, "magnetic_order": "ferromagnetic", "kind_of_order_is_decided_in_this_method": false}, "notes_on_the_results": {"notes": ["By Löwdin's projections, In's p orbital along the axis of Vzz holds 0.89 electrons, and the two across it 0.92 each on average. These counts move charge from anions to cations, so they compare only between sites with like neighbours, and to about 0.03 electron. In our tests an imbalance of under 0.2 electron followed the gradient poorly.", "At Ba and Ag, a coarser mesh of k-points may change the gradient by up to a quarter, or by 0.04 × 10²¹ V/m² where it is small.", "The remaining notes are on the crystal's structure and ground state.", "The magnetic order is undecided, since no order with opposed spins was tried. DFT often gives a metal weak moments that the real one lacks, so this one's may not be real."]}, "run_times": {"this_property": ["r²SCAN single point with electric field gradients, 2 runs (4 atoms, spin-polarised): 57 s (4,500 k-points) and 1.9 min (10,976 k-points) on 16 vCPUs (AMD EPYC).", "r²SCAN single point (4 atoms, 1,936 k-points, spin-polarised): 34 s on 16 vCPUs (AMD EPYC).", "Together these used 54 vCPU-minutes."]}}